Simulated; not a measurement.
{"formula": "Ag8SnSe6", "space_group": "Pmn2_1", "property": "relaxed structure and formation energy", "method": {"name": "r²SCAN", "program": "dft", "known_error": "On compounds other than oxides and halides in our tests, it missed measured formation enthalpies by 0.06 eV per atom and volumes by 1.6% on average. Its competing phases and elements may have used any of our builds. Put on one zero, their energies agreed within 0.13 meV per atom in nine of ten, but about one magnetic run in fifty ended in another state."}, "notes": ["The values with spin–orbit coupling rest on a further run, with no atom moved. All the others leave it out.", "The hull is built from a list of measured and predicted phases of these elements, in the same method. Most of those were relaxed by a learned potential and then loosely by DFT, which in a few left the potential's cell as it was.", "In our tests the cohesive energies of 22 transition metals missed by 0.4 eV per atom on average, and a compound carries its elements' errors in proportion.", "A label such as Ag1 counts that element's sites, in the structure's order.", "The formation energy is relative to fcc Ag, grey Sn and trigonal Se.", "Our list of phases has no other structure of this formula, so none was compared.", "r²SCAN puts Cu's and Ag's filled d levels too high, so such a compound's gap is typically 0.6 to 1.1 eV too narrow, and can close."], "caution": "Some of these results are doubtful; see the notes after them.", "values": {"formation_energy_eV_per_atom": -0.212, "energy_above_hull_meV_per_atom": 0, "cohesive_energy_eV_per_atom": 2.97, "band_gap_eV": 0.37, "gap_is_direct": true, "least_direct_gap_eV": 0.37, "density_g_per_cm3": 6.94, "volume_Å3_per_atom": 23.23, "magnetic_order": "none", "formation_energy_with_spin_orbit_eV_per_atom": -0.208, "band_gap_with_spin_orbit_eV": 0.35, "least_direct_gap_with_spin_orbit_eV": 0.35, "dimensions_of_bonding": 3, "is_polar": true, "nearest_neighbours_Å": {"Sn–Se": 2.52, "Ag–Se": 2.55}, "neighbours": {"Ag1": "4 Se (1 at 2.64, 1 at 2.69 and 2 at 2.76 Å) and 2 Ag at 2.98 Å [AgSe₄, with angles of 89, 105, 107 and 134°]", "Ag2": "3 Se (1 at 2.59, 1 at 2.62 and 1 at 3.13 Å, the nearest two 160° apart) and 6 Ag (2 at 2.94, 2 at 3.08 and 2 at 3.10 Å)", "Ag3": "5 Se (3 at 2.55 to 2.85 and 2 at 3.44 to 3.48 Å) and 4 Ag at 3.05 to 3.36 Å", "Ag4": "4 Se at 2.65 to 2.94 Å and 5 Ag at 2.94 to 3.42 Å", "Ag5": "3 Se (1 at 2.69, 1 at 2.70 and 1 at 2.78 Å) and 5 Ag at 2.98 to 3.20 Å", "Sn": "4 Se (3 at 2.52 and 1 at 2.53 Å) [SnSe₄ tetrahedron, angles 103 to 112°]", "Se1": "8 Ag (6 at 2.62 to 2.74 and 2 at 3.48 Å)", "Se2": "1 Sn at 2.53 Å and 5 Ag (2 at 2.64, 2 at 2.94 and 1 at 3.13 Å)", "Se3": "5 Ag (2 at 2.55, 1 at 2.64 and 2 at 2.65 Å)", "Se4": "1 Sn at 2.52 Å and 5 Ag (1 at 2.59, 2 at 2.78 and 2 at 3.44 Å)", "Se5": "1 Sn at 2.52 Å and 4 Ag at 2.70 to 2.85 Å"}, "shortest_distances_of_other_pairs_Å": {"Ag–Sn": 3.65}, "lowest_mixture_of_other_formulas": [{"formula": "Ag2Se", "space_group": "P2_12_12_1", "share_of_atoms": 0.6, "formation_energy_eV_per_atom": -0.132, "structure_is_from": "the Materials Project"}, {"formula": "Ag2SnSe3", "space_group": "Cc", "share_of_atoms": 0.4, "formation_energy_eV_per_atom": -0.289, "structure_is_by_analogy": true}], "energy_above_that_mixture_meV_per_atom": -17}, "measured": ["The calculation began from the structure of COD 1509989 (Gulay et al., Journal of Alloys and Compounds, 2002, doi:10.1016/S0925-8388(01)01970-3).", "Measured: band gap 0.83 eV (optical absorption edge).", "Measured: band gap 0.82 eV.", "Measured: band gap 0.8 eV (powder, optical absorption).", "Measured: density 7.01 g/cm³ (298 K, directly measured density).", "Measured: density 7.01 g/cm³ (298 K, directly measured, not X-ray).", "Measured: density 7.12 g/cm³ (theoretical density from X-ray cell).", "Measured: formation enthalpy -320 kJ/mol, or -0.221 eV per atom (from the EMF of concentration cells).", "Measured: formation enthalpy -320.4 kJ/mol (EMF with Ag4RbI5 solid electrolyte).", "Measured: optical gap 0.83 eV (β', 295 K, absorption edge).", "Measured: volume 22.80 Å³/atom (diffraction)."], "structure": {"cell": {"a": 8.057, "b": 7.843, "c": 11.028}, "sites": [["Ag", "2a", 0, 0.1224, 0], ["Ag", "2a", 0, 0.2096, 0.4288], ["Ag", "4b", 0.2181, 0.6663, 0.0978], ["Ag", "4b", 0.212, 0.612, 0.8244], ["Ag", "4b", 0.1921, 0.0338, 0.2226], ["Sn", "2a", 0, 0.7486, 0.475], ["Se", "2a", 0, 0.3128, 0.2031], ["Se", "2a", 0, 0.5007, 0.6225], ["Se", "2a", 0, 0.7915, 0.9561], ["Se", "2a", 0, 1.0051, 0.613], ["Se", "4b", 0.2405, 0.2538, 0.8479]], "relaxed_in": "r²SCAN", "before_relaxation": {"source": "a measured one from the Crystallography Open Database", "space_group": "Pmn2_1", "cell": {"a": 7.917, "b": 7.822, "c": 11.045}, "sites": [["Ag", "2a", 0, 0.1106, 0], ["Ag", "2a", 0, 0.2229, 0.4368], ["Ag", "4b", 0.1839, 0.6562, 0.1106], ["Ag", "4b", 0.2044, 0.6023, 0.8099], ["Ag", "4b", 0.2058, 0.0287, 0.2284], ["Sn", "2a", 0, 0.7501, 0.4726], ["Se", "2a", 0, 0.303, 0.1999], ["Se", "2a", 0, 0.497, 0.6628], ["Se", "2a", 0, 0.784, 0.9569], ["Se", "2a", 0, 0.992, 0.6109], ["Se", "4b", 0.2387, 0.2485, 0.8506]]}}, "notes_on_the_results": {"notes": ["DFT reaches this structure both by itself and after a learned potential has taken the relaxation's first steps. No distortion of lower symmetry was looked for, except any that an order of spins or orbitals brings, so the crystal may be unstable against one.", "With a gap as narrow as this crystal's, r²SCAN can put the wrong valley lowest, as it does in Ge.", "The crystal's relaxation moved far from the starting structure.", "Through its 3 to 5 Se, each Ag shares a face with 0 to 1 Ag, edges with 0 to 4 Ag, and corners with 11 to 17 Ag (Ag–Se–Ag 67 to 165°) and 2 to 3 Sn. Through its 4 Se, Sn shares corners with 18 Ag.", "The relaxed crystal is itself among the listed phases, one from the Materials Project, and the Materials Project or the COD lists a sample in its space group.", "No moments survive from a start with parallel spins.", "The band gap is direct, at Γ."]}, "run_times": {"relaxation_and_ground_state": ["The learned potential PET-MAD, first guess at the structure, which DFT may not use (30 atoms): 13 s on 4 vCPUs (AMD EPYC).", "r²SCAN single point, 6 runs (30 atoms): from 26 s (64 k-points) to 93 s (24 k-points, spin-polarised, light settings) on 16 vCPUs, summing to 5.1 min.", "r²SCAN single point, 2 runs (30 atoms, 24 k-points): 57 s (light settings) and 59 s on 4 vCPUs (AMD EPYC).", "r²SCAN relaxation, 2 runs (30 atoms, 7 steps): 36 s (24 k-points) and 47 s (36 k-points) on 16 vCPUs (AMD EPYC).", "r²SCAN single point with band energies, 2 runs (30 atoms, 36 k-points): 22 s (bands at 14 k-points) and 5.2 min (bands at 72 k-points) on 16 vCPUs.", "r²SCAN+SOC single point with band energies (30 atoms, 24 k-points, bands at 13 k-points): 95 s on 16 vCPUs (AMD EPYC).", "Together these used 3.8 vCPU-hours."]}}